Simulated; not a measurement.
{"formula": "MgIn2Al", "space_group": "I-4m2", "property": "plasma frequency and Fermi velocity", "method": {"name": "r²SCAN", "program": "The DFT code and BoltzTraP2 26.3.1", "known_error": "In our tests on 28 metals, its plasma frequencies missed the measured ones by 13% in the median and were mostly too high, most of all in the magnets Fe and FeSn, at 1.7 and 2.6 times the measured."}, "notes": ["BoltzTraP2 interpolated the bands from 210 irreducible k-points. The sums over the Fermi surface are at 300 K, without spin–orbit coupling. The plasma frequency is Drude's, unscreened. All electrons are taken to have one mean free path λ, which isn't calculated. Correlations that make electrons heavier are left out."], "values": {"plasma_frequency_eV": 9.24, "rms_fermi_velocity_1e5_m_per_s": 13.7, "resistivity_times_mean_free_path_1e-16_ohm_m2": 8.18, "lowest_plasma_frequency_eV": 9.13, "highest_plasma_frequency_eV": 9.46, "resistivity_times_mean_free_path_along_best_axis_1e-16_ohm_m2": 7.99, "resistivity_times_mean_free_path_along_worst_axis_1e-16_ohm_m2": 8.28}, "structure": {"cell": {"a": 4.358, "c": 9.237}, "sites": [["Mg", "2a", 0, 0, 0], ["In", "2b", 0, 0, 0.5], ["In", "2c", 0, 0.5, 0.25], ["Al", "2d", 0, 0.5, 0.75]], "relaxed_in": "r²SCAN", "starting_structure": "a calculated one from the Alexandria database"}, "ground_state": {"method": "r²SCAN", "program": "dft", "energy_above_hull_meV_per_atom": 111, "magnetic_order": "none"}, "notes_on_the_results": {"notes": ["The plasma frequency is 9.13 eV in the ab plane and 9.46 along c, with a root mean square of 9.24. On their own k-mesh, these sums have 0.38 states per eV and atom at the Fermi level.", "The resistivity times λ is 8.28 × 10⁻¹⁶ Ω m² in the ab plane and 7.99 along c, with a harmonic mean of 8.18."]}, "run_times": {"this_property": ["r²SCAN single point with band energies, 3 runs (4 atoms, 600 k-points): from 19 s (bands at 89 k-points) to 38 s (bands at 320 k-points) on 4 vCPUs (Intel Xeon), summing to 84 s.", "BoltzTraP2, band interpolation and Boltzmann transport, 2 runs (4 atoms, 5 bands): 13 s (89 irreducible k-points) and 15 s (210 irreducible k-points) on 4 vCPUs (AMD EPYC).", "Together these used 7.5 vCPU-minutes."]}}